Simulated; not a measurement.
{"formula": "Ba5Sr2In5", "space_group": "R-3m", "property": "orbital make-up of the electronic states", "method": {"name": "r²SCAN, with Löwdin's projections of the states", "program": "our DFT code", "known_error": "In our tests on 61 crystals, our DFT code and VASP agreed within 0.05 eV on a centre and 1 point on a share nine times in ten, but another choice of orbitals often changes a share by 10 to 60% of itself, and typically moves a centre by 0.1 eV, or by 0.3 for an early metal's d and 0.7 for a metal's p."}, "notes": ["Our DFT code projects the states on free atoms' orbitals, made orthogonal by Löwdin's method, and our own script averages over energy, so counts and shares are approximate.", "A shell's centre is the mean energy of the middle 80% of its filled states, over all its element's atoms, and its marks are the means around their 10% and 90% points. Its count includes its share of the bonds, so a formally empty shell has one too.", "Energies are from the Fermi level, and states are counted down to −17 eV. A shell may have gaps between its marks, so its centre is a mean and needn't be a level. Weight in a distant band can pull a mark far out, and the centre too.", "Densities of states are of both spins, and are converged to about 5%, except beside narrow peaks and in dips. Those at the Fermi level are averaged over about 0.1 eV, so beside a steep edge they take in its tail.", "The rest of the states lies in shells that aren't named, such as most elements' outer s, or in no orbital, as between the atoms. Most metals' empty p shells aren't projected on, so their neighbours' counts and shares take in part of that weight.", "The empty d shells of Ba and Sr are projected on for the shares, and not for the counts.", "The d shells of Ba and Sr are wide enough to take in part of the neighbours' states, so their weight at the Fermi level can be too high.", "These states are calculated without spin–orbit coupling, which would split Ba 5p and In 5p."], "structure": {"cell": {"a": 5.971, "c": 47.582}, "sites": [["Ba", "3a", 0, 0, 0], ["Ba", "6c", 0, 0, 0.1877], ["Ba", "6c", 0, 0, 0.2792], ["Sr", "6c", 0, 0, 0.4294], ["In", "3b", 0, 0, 0.5], ["In", "6c", 0, 0, 0.1055], ["In", "6c", 0, 0, 0.3539]], "relaxed_in": "r²SCAN", "starting_structure": "a calculated one from the Alexandria database"}, "values": {"filled_shells": {"Ba 5p": {"electrons_per_atom": 6.0, "centre_eV": -14.39, "lower_mark_eV": -14.7, "upper_mark_eV": -14.0}, "In 5s": {"electrons_per_atom": 1.7, "centre_eV": -5.09, "lower_mark_eV": -5.8, "upper_mark_eV": -3.8}, "In 5p": {"electrons_per_atom": 2.9, "centre_eV": -1.03, "lower_mark_eV": -3.0, "upper_mark_eV": -0.3}}, "states_at_the_fermi_level_per_eV_per_atom": 0.68, "mean_states_per_eV_per_atom_in_ranges_from_the_fermi_level": {"−1.5 to 0 eV": 0.85, "−0.3 to 0 eV": 0.62, "0 to 0.3 eV": 1.0, "0 to 1.5 eV": 0.85}, "shares_at_the_fermi_level_percent": {"In 5p": 42, "Ba 5d": 32, "Sr 4d": 16, "In 5s": 2, "the rest": 7}, "states_at_the_fermi_level_per_eV_per_atom_of_its_element": {"Ba 5d": 0.52, "Sr 4d": 0.64, "In 5s": 0.037, "In 5p": 0.69}}, "ground_state": {"method": "r²SCAN", "program": "our DFT code", "energy_above_hull_meV_per_atom": 74, "magnetic_order": "none"}, "notes_on_the_results": {"notes": ["Within 1.5 eV of the Fermi level the density of states, per eV and atom and averaged over about 0.1 eV, is highest (1.12) at −0.95 eV. It stays above half of that from −1.53 to −0.18 eV, which reaches beyond those 1.5 eV. Within 1.5 eV of the Fermi level it is lowest (0.50) at −0.10 eV."]}, "run_times": {"this_property": ["Our DFT code, r²SCAN single point with density of states, 2 runs (12 atoms, 7×7×7 k-mesh, 13×13×13 k-mesh for the density of states): 80 to 86 s each on 16 vCPUs (AMD EPYC).", "Of these, the runs added for the analysis of the shells (methods run: r²SCAN) used 23 vCPU-minutes.", "Of these, the runs added for the analysis of the Fermi level (methods run: r²SCAN) used 21 vCPU-minutes.", "A calculation may also rest on runs that weren't added for it."]}}